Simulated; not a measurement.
{"property": "capture of carriers at a defect's level", "host": "β-Si₃N₄", "formula": "Si3N4", "space_group": "P6_3/m", "defect": "O on a site of N next to O on a site of N", "symbol": "O_N–O_N", "level": "(-1/-2)", "lies_on": "site 1 of N's 2 kinds (3 Si at a mean 1.73 Å in the crystal) and site 2 of N's 2 kinds (3 Si at a mean 1.74 Å in the crystal)", "method": "Every value is calculated by DFT, and not measured, in our plane-wave PAW DFT code. Each is under its method's name: the screened hybrid HSE06; DD-r²SCAN, which is r²SCAN with a share of 1/ε∞ = 0.248 of unscreened exact exchange; the middle-range hybrid HISS; or plain r²SCAN, whose gap is too narrow. The cell has 168 sites, on r²SCAN's lattice, with one mean-value k-point and smooth cutoffs centred on 510 eV (HSE06 and HISS) and 540 eV (DD-r²SCAN and r²SCAN). Each charge's start came from a search of many sites, shapes and spins in r²SCAN and HSE06, on an earlier build. HSE06 relaxed those starts. To find two states that a downhill path joins, one charge's structure is then given the other charge and relaxed. Each method relaxed both states at those spins, and followed each along the line through the minima, with closed shells kept unpolarised. Lower electronic states were searched for at both minima's structures, and not at the other points. The points take a looser SCF tolerance than the default, which moved a test's energy by under 0.2 meV. Where the carrier leaves its orbital on the defect, the difference of the two curves is extended as a straight line. Levels have Kumagai and Oba's correction (Phys. Rev. B 89, 195205), and count from that method's own band edges. The ions beyond the cell are added, as a second vibration that a point charge displaces, to the relaxation energies, Huang–Rhys factors, light, barriers and cross-sections. Cross-sections follow Alkauskas, Yan and Van de Walle (Phys. Rev. B 90, 075202), on each method's anharmonic curves. All take HSE06's electron–phonon coupling with the bands within 26 meV of the edge, uncorrected for the cell's charge, and a point charge's Sommerfeld factor at HSE06's harmonic mean mass. That analysis is by our own code. There is no spin–orbit coupling, dispersion term, vibrational entropy or narrowing of the gap by vibrations.", "lab_check": {"result": "This kind missed most of the marks that were set before it was compared with measurements. Only its levels passed. The figures are HSE06's, mostly for Si, Ge and GaN, and no gate oxide or silicon nitride was checked.", "levels": "Passed in HSE06 and DD-r²SCAN, and missed in the other two. 55 of 57 were found, and missed by 0.13 eV on average (10% of the gap), and by up to 0.67. DD-r²SCAN's missed by 0.13, HISS's by 0.18 and r²SCAN's by 0.28. Differences within a host missed by 0.14 eV, which is 90% of their mean size, though those over 0.2 eV had the right sign in 93% of pairs. The only three in oxides (Ga₂O₃ and ZnO) were all about 0.4 eV too shallow (34 to 71% of their depth). HSE06's gaps of GaN and AlN are 8% too narrow, and the other hybrids' 5 to 16% too wide. Oxides' gaps may be further off.", "relaxation_energies": "Missed. 20 were too large by 0.17 eV on average (53% of the measured mean), as an offset and not a factor, and the other hybrids' were larger still. In GaN about 0.07 eV of that comes from how the measured ones are defined. Changes within a host were good to 28%, and those over 0.1 eV had the right sign in 96% of pairs. Ten phonon energies were 37% too low, largely as they leave out the ions beyond the cell.", "light": "Missed. All 16 energies were too low, by 0.45 eV on average (17%; DD-r²SCAN's missed by 12% and HISS's by 11%) and by up to 1.3 in ZnO, though changes over 0.2 eV within a host all had the right sign. Ten widths in GaN were within 11% on average, but their order was unreliable.", "cross_sections": "Missed badly. 30 of 44 got a value. The 16 that release under three times their relaxation energy were off by a median factor of 10, and by up to 10⁵. The other 14 were off by a median factor of about 6,000, and by up to 10¹⁰ or more, nearly all too low, as were all 7 at attractive centres.", "barriers": "Missed. The cross-sections' own had a value for only 11, which missed by 0.02 eV on average, or as much as their size. Of the 16 classical barriers on the curves, 8 were under 0.1 eV, and the rest were 0.12 to 2.3 eV. So a high barrier or a small cross-section here doesn't show that the real capture is slow."}, "known_error": "A random sample, of 69 levels of 25 defects, was repeated in HSE06 in a cell about twice as large, at one k-point. In gaps over 2 eV the levels moved by 0.3% of the gap on average, the relaxation energies by 1.5% of their mean and the barriers by 5% of theirs. In narrower gaps those were 1.3%, 7% and 27%, the last mostly in a few cases. Cross-sections typically moved under twofold, but at worst by over 10⁵ (in Ge). By the later, fuller set of those repeats, about one in nine distances between the minima, and one in seven Huang–Rhys factors, moved by 10% or more. Searching 26 crossings in all coordinates changed their barriers by about 20% of their mean, and lowered 5 by over 0.1 eV. In a small cell, VASP's HSE06 repeated 172 sums of the two relaxation energies to 0.3% of their mean in the wider gaps, and to 0.5% in the narrower. In one more it ended in another electronic state, and was 55% higher. A barrier that rests on an extended curve is rough. Searching 61 defects again, with three times the random moves, found a lower state at 7 of their 183 stable charges (4%).", "definitions": "Q is the mass-weighted distance along the straight line from the higher charge's minimum (x = 0) to the lower's (x = 1). A charge's relaxation energy is its energy at the other's structure above its own minimum. Its phonon energy is from the cell's curvature along Q about that minimum, and its Huang–Rhys factor counts the phonons in its relaxation. A barrier on the curves is the least classical energy at which the two states meet, with the carrier at its band's edge. Tunnelling or a crossing off the line can make a real activation energy far lower, and a repulsive centre's field adds to it. Marcus's is (released − λ)²/4λ, for the mean relaxation energy λ, where the two are within twofold. A capture is inverted if it releases more than the final charge's relaxation energy. Light's energies are vertical ones, between the level and that band's edge. They're given where they lie in the gap and both charges keep the carrier on the defect, and don't show that it glows. A width is at half height, for a Gaussian. It takes one vibration along the line for all those in the cell, and so is narrower than they would give wherever soft and stiff ones both take part. A cross-section is for direct capture by many phonons alone, into one final structure, and is the coefficient over √(3kT/m), with the density-of-states mass. It leaves out capture through excited or hydrogen-like states, other vibrations, Auger capture and light, so a real one can be far larger. The carrier is taken to be in its band, though many oxides trap holes by themselves. A host's atom between the sites, with an empty site beside it, has sometimes just swung aside by about 1 Å, with its bonds whole. A small v is a vacancy.", "notes_with_values_in_HSE06_unless_they_name_another_method": ["Some of these results are doubtful; see the notes after them."], "band_gap_eV": {"HSE06": 5.77, "DD-r²SCAN": 6.95, "HISS": 6.62, "r²SCAN": 4.99}, "level_above_valence_band_eV": {"HSE06": 3.26, "DD-r²SCAN": 3.91, "HISS": 3.82, "r²SCAN": 2.72}, "distance_between_the_minima_u½Å": {"HSE06": 1.53, "DD-r²SCAN": 1.76, "HISS": 1.76, "r²SCAN": 1.58}, "longest_move_of_an_atom_Å": {"HSE06": 0.18, "DD-r²SCAN": 0.19, "HISS": 0.19, "r²SCAN": 0.19}, "part_of_each_relaxation_energy_from_ions_beyond_the_cell_eV": 0.21, "states": [{"charge": -1, "net_spin_μB": 1, "structure_in_HSE06": "One Si lies between the sites, with 1 O at 1.61 Å and 2 N at 1.82 Å. One O lies between the sites, with 2 Si at 1.61 to 1.88 Å. One O lies on a 3-fold site of N, with 2 Si at 1.64 to 1.65 Å. A 4-fold site of Si is empty, 1.16 Å from the Si, 2.76 Å from the O and 1.92 Å from the O. A 3-fold site of N is empty, 1.26 Å from the Si, 2.18 Å from the O and 2.94 Å from the O. The two empty sites are 1.73 Å apart.", "relaxation_energy_eV": {"HSE06": 0.95, "DD-r²SCAN": 1.03, "HISS": 1.05, "r²SCAN": 0.93}, "phonon_energy_meV": {"HSE06": 51, "DD-r²SCAN": 47, "HISS": 48, "r²SCAN": 48}, "Huang_Rhys_factor": {"HSE06": 16.0, "DD-r²SCAN": 19.0, "HISS": 19.0, "r²SCAN": 17.0}}, {"charge": -2, "net_spin_μB": 0, "structure_in_HSE06": "One Si lies between the sites, with 1 O at 1.65 Å, 2 N at 1.92 Å and 2 Si at 2.38 Å. One O lies between the sites, with 2 Si at 1.65 to 1.77 Å. One O lies on a 3-fold site of N, with 2 Si at 1.64 to 1.65 Å. A 4-fold site of Si is empty, 1.15 Å from the Si, 2.74 Å from the O and 1.93 Å from the O. A 3-fold site of N is empty, 1.08 Å from the Si, 2.16 Å from the O and 2.94 Å from the O. The two empty sites are 1.73 Å apart.", "relaxation_energy_eV": {"HSE06": 0.98, "DD-r²SCAN": 1.05, "HISS": 1.06, "r²SCAN": 0.97}, "phonon_energy_meV": {"HSE06": 55, "DD-r²SCAN": 50, "HISS": 50, "r²SCAN": 53}, "Huang_Rhys_factor": {"HSE06": 16.0, "DD-r²SCAN": 18.0, "HISS": 19.0, "r²SCAN": 16.0}}], "electron_capture": {"reaction": "O_N–O_N(-1) + e⁻ → O_N–O_N(-2)", "centre": "repulsive", "energy_released_eV": {"HSE06": 2.5, "DD-r²SCAN": 3.04, "HISS": 2.8, "r²SCAN": 2.27}, "Marcus's_barrier_eV": {"HSE06": 0.62, "DD-r²SCAN": 0.97, "HISS": 0.72, "r²SCAN": 0.46}, "emitted_light_eV": {"HSE06": 1.53, "DD-r²SCAN": 2.0, "HISS": 1.74, "r²SCAN": 1.3}, "its_width_at_0_K_eV": {"HSE06": 0.6, "DD-r²SCAN": 0.6, "HISS": 0.6, "r²SCAN": 0.59}, "absorbed_light_that_frees_the_carrier_eV": {"HSE06": 3.45, "DD-r²SCAN": 4.07, "HISS": 3.86, "r²SCAN": 3.2}, "doubts_on_the_cross_section": "The coupling along the line is very weak, as it is where symmetry forbids it, so other vibrations, or a band just past the edge, may carry the capture.", "direct_multiphonon_cross_section_at_300_K_cm²": {"HSE06": "under 1e-24", "DD-r²SCAN": "under 1e-24", "HISS": "under 1e-24", "r²SCAN": "under 1e-24"}, "in_HSE06": {"coupling_eV_per_u½Å": 0.0004, "coupling_taken_at": "O_N–O_N(-2)", "Sommerfeld_factor_at_300_K": 0.0019}}, "hole_capture": {"reaction": "O_N–O_N(-2) + h⁺ → O_N–O_N(-1)", "centre": "attractive", "energy_released_eV": {"HSE06": 3.26, "DD-r²SCAN": 3.91, "HISS": 3.82, "r²SCAN": 2.72}, "barrier_rests_on_an_extended_curve_in": "HSE06, DD-r²SCAN, HISS and r²SCAN", "barrier_on_the_curves_eV": {"DD-r²SCAN": "over 2.5"}, "Marcus's_barrier_eV": {"HSE06": 1.37, "DD-r²SCAN": 1.98, "HISS": 1.8, "r²SCAN": 0.82}, "emitted_light_eV": {"HSE06": 2.31, "DD-r²SCAN": 2.88, "HISS": 2.77, "r²SCAN": 1.79}, "its_width_at_0_K_eV": {"HSE06": 0.6, "DD-r²SCAN": 0.6, "HISS": 0.61, "r²SCAN": 0.58}, "absorbed_light_that_frees_the_carrier_eV": {"HSE06": 4.24, "DD-r²SCAN": 4.95, "HISS": 4.88, "r²SCAN": 3.69}, "doubts_on_the_cross_section": "In HSE06 the capture releases over three times its relaxation energy, where one vibration gives far too little, and other routes usually take over. An attractive centre often captures much faster through its hydrogen-like states.", "direct_multiphonon_cross_section_at_300_K_cm²": {"HSE06": 9.6e-23, "DD-r²SCAN": "under 1e-24", "HISS": "under 1e-24", "r²SCAN": 1.1e-19}, "in_HSE06": {"coupling_eV_per_u½Å": 0.031, "coupling_taken_at": "O_N–O_N(-1)", "Sommerfeld_factor_at_300_K": 41.0, "coefficient_at_300_K_cm³_per_s": 1.1e-15, "cross_section_cm²": {"150 K": 6.4e-23, "450 K": 3.2e-22}, "its_activation_energy_near_300_K_eV": 0.05}}, "agreement_between_methods": {"the_level_lies": {"in the gap's upper half": "HSE06, DD-r²SCAN, HISS and r²SCAN"}, "the_lower_barrier_on_the_curves_is": {"the electron's": "HSE06, DD-r²SCAN, HISS and r²SCAN"}, "the_electron's_capture_is": {"inverted": "HSE06, DD-r²SCAN, HISS and r²SCAN"}, "the_hole's_capture_is": {"inverted": "HSE06, DD-r²SCAN, HISS and r²SCAN"}, "range_of_λ_among_the_hybrids_as_percent_of_its_mean": 9}, "atoms_in_HSE06": {"orbital_that_takes_the_carrier": "By Löwdin's projections at x = 0.5 and one k-point, which can make like atoms differ, it has 27% on Si5 (mostly p), 27% on Si4 (mostly p) and 11% on Si1 (mostly p), and 2% on the half of the atoms that is furthest from the defect.", "bonds_and_near_distances_that_change_most_Å_from_-1_to_-2": ["Si5–Si1 2.548 → 2.380", "Si4–Si1 2.548 → 2.381", "Si6–N3 1.983 → 2.132", "Si6–O1 1.885 → 1.766", "N2–Si1 1.823 → 1.918", "Si1–N1 1.823 → 1.918"], "columns": "atom | place at x = 0, in Å from the defect's middle | move to x = 1, in Å | moments at x = 0 and 1, in μB | Bader charges likewise", "nearest_atoms": ["Si1 | 0.60 0.12 0.00 | -0.15 0.11 0.00 | 0.14 0.00 | 2.46 2.67", "O1 | 1.83 1.16 0.00 | -0.01 -0.01 0.00 | 0.04 0.00 | -1.65 -1.66", "O2 | -1.93 -1.50 0.00 | -0.01 0.01 0.00 | 0.00 0.00 | -1.69 -1.69", "Si2 | -3.17 -0.42 0.00 | -0.01 0.01 0.00 | 0.00 0.00 | 3.22 3.22", "Si3 | -1.97 -3.15 0.00 | 0.01 0.01 0.00 | 0.00 0.00 | 3.22 3.22", "Si4 | -0.39 1.89 1.55 | 0.00 -0.08 0.02 | 0.24 0.00 | 2.34 1.88", "Si5 | -0.39 1.89 -1.55 | 0.00 -0.08 -0.02 | 0.24 0.00 | 2.34 1.88", "Si6 | 1.83 3.04 0.00 | -0.02 -0.13 0.00 | 0.01 0.00 | 3.19 3.18", "N3 | 2.02 5.01 0.00 | 0.00 0.02 0.00 | 0.00 0.00 | -2.33 -2.31"]}, "curves_in_HSE06": {"columns": "x | Q in u½Å | the cell's energy in eV above its own minimum, of O_N–O_N(-1) | of O_N–O_N(-2). Brackets mark a point that the curve leaves out, as one charge's electrons are changing their state there or before it, and a dash one that wasn't obtained.", "points": ["-1.97 | -3.01 | 2.598 | (5.702)", "-1.43 | -2.19 | 1.394 | 4.025", "-0.93 | -1.41 | 0.593 | 2.642", "-0.44 | -0.67 | 0.136 | 1.538", "0.00 | 0.00 | 0.000 | 0.770", "0.25 | 0.38 | 0.045 | 0.442", "0.50 | 0.76 | 0.183 | 0.200", "0.75 | 1.14 | 0.415 | 0.051", "1.00 | 1.53 | 0.744 | 0.000", "1.42 | 2.16 | 1.507 | 0.148", "1.83 | 2.79 | 2.534 | 0.611", "2.25 | 3.43 | (3.693) | 1.410", "2.67 | 4.08 | – | 2.610"]}, "host_crystal": {"primitive_cell_Å": ["0.0000 0.0000 -2.9061", "3.8027 -6.5865 0.0000", "-7.6055 0.0000 0.0000"], "supercell_matrix": [[0, 2, 1], [0, 1, -1], [-4, -1, 0]], "nearest_image_Å": 13.2, "means_over_directions_in_r²SCAN": {"optical_permittivity": 4.02, "static_permittivity": 7.75, "mean_longitudinal_optical_phonon_meV": 130}, "masses_of_one_band_and_valley_in_HSE06": {"electron": {"density_of_states": 0.71, "harmonic_mean": 0.47}, "hole": {"density_of_states": 1.0, "harmonic_mean": 0.96}}}, "notes_on_the_results": {"notes_with_values_in_HSE06_unless_they_name_another_method": ["This O_N–O_N(-1) lies 0.72 eV above the lowest that was found at that charge, and so is metastable. The level between the two charges' lowest states is at 3.98 eV from the valence band's edge.", "In O_N–O_N(-1), O has left its site.", "O_N–O_N(-1) is never the lowest charge (a negative U), by at least 0.28 eV: 0 and -2 are equal at 4.26 eV from the valence band's edge, though their lowest states and its own aren't all on one kind of site.", "In O_N–O_N(-2), O has left its site."]}, "run_times": ["HSE06 relaxation and search for lower electronic states in our DFT code, 4 runs (168 atoms): 20 to 32 s each on one H100.", "HSE06 in our DFT code: both charges' relaxations, the points of both curves, and the searches for lower electronic states (168 atoms): 159 s on one H100.", "HSE06 relaxation of the perfect supercell, and band edges in the primitive cell, in our DFT code (168 atoms): 12 s on one H200.", "HSE06 electron–phonon couplings with the band edges in our DFT code (168 atoms): 109 s on one H100.", "DD-r²SCAN in our DFT code: both charges' relaxations, the points of both curves, and the searches for lower electronic states (168 atoms): 163 s on one H100.", "DD-r²SCAN relaxation of the perfect supercell, and band edges in the primitive cell, in our DFT code (168 atoms): 16 s on one H200.", "HISS in our DFT code: both charges' relaxations, the points of both curves, and the searches for lower electronic states (168 atoms): 174 s on one H100.", "HISS relaxation of the perfect supercell, and band edges in the primitive cell, in our DFT code (168 atoms): 27 s on one H200.", "r²SCAN in our DFT code: both charges' relaxations, the points of both curves, and the searches for lower electronic states (168 atoms): 682 s on 32 vCPUs (AMD EPYC 9755).", "r²SCAN relaxation of the perfect supercell, and band edges in the primitive cell, in our DFT code (168 atoms): 9 s on 32 vCPUs (AMD EPYC)."]}